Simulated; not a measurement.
{"formula": "MgAuZnGa", "space_group": "R3m", "property": "electric field gradients and quadrupole couplings", "method": {"name": "r²SCAN", "program": "dft", "known_error": "These runs use's own PAW data, which differ from the ground state's."}, "notes": ["The gradients are for atoms at rest. Vzz is the tensor's principal value of largest size. A coupling is the size of eQVzz/h, for the isotope's tabulated quadrupole moment Q (Stone, IAEA, INDC(NDS)-0833, 2021).", "Spin–orbit coupling is left out, which can move the gradients at and beside Au. In our tests it moved some heavy elements' by next to nothing, and Bi's in Bi₂Se₃ by over half."], "caution": "Some of these results are doubtful; see the notes after them.", "values": {"sites": {"Mg": {"Vzz_1e21_V_per_m2": -0.93, "asymmetry": 0.02, "isotope": "25Mg", "quadrupole_coupling_size_MHz": 4.49, "highest_NQR_line_MHz": 1.35}, "Au": {"Vzz_1e21_V_per_m2": 20.1, "asymmetry": 0.0, "Vzz_axis": "along c (towards a neighbouring Mg)", "isotope": "197Au", "quadrupole_coupling_size_MHz": 266, "highest_NQR_line_MHz": 133}, "Zn": {"Vzz_1e21_V_per_m2": 0.38, "asymmetry": 0.05, "isotope": "67Zn", "quadrupole_coupling_size_MHz": 1.11, "highest_NQR_line_MHz": 0.333}, "Ga": {"Vzz_1e21_V_per_m2": 6.71, "asymmetry": 0.0, "isotope": "69Ga", "quadrupole_coupling_size_MHz": 27.7, "highest_NQR_line_MHz": 13.9}}}, "structure": {"cell": {"a": 4.358, "c": 13.229}, "sites": [["Mg", "3a", 0, 0, 0], ["Au", "3a", 0, 0, 0.2006], ["Zn", "3a", 0, 0, 0.7833], ["Ga", "3a", 0, 0, 0.5749]], "relaxed_in": "r²SCAN", "starting_structure": "a calculated one from the Alexandria database"}, "ground_state": {"method": "r²SCAN", "program": "dft", "energy_above_hull_meV_per_atom": 65, "magnetic_order": "none"}, "notes_on_the_results": {"notes": ["By Löwdin's projections in the DFT code, Au's d orbitals hold 9.67 electrons, and dxy + dx²−y² − (dxz + dyz)/2 − dz² is −0.07, with z along the axis of Vzz. These counts move charge from anions to cations, so they compare only between sites with like neighbours, and to about 0.03 electron. A positive imbalance makes Vzz more positive, but uneven p orbitals, which aren't counted, often outweigh it.", "The gradient at Au is less sure than the known error says. Those of linear gold(I) were 11 to 38% too small, and those of square-planar gold(III) up to 1.9 mm/s off, most of all where the measured one is near zero.", "At Mg, Zn and Ga, a coarser mesh of k-points may change the gradient by up to a quarter, or by 0.04 × 10²¹ V/m² where it is small.", "The remaining notes are on the crystal's structure and ground state.", "The crystal's relaxation began in space group Cm with 4 atoms in the primitive cell, and ended within 0.03 Å of the higher symmetry of space group R3m."]}, "run_times": {"this_property": ["r²SCAN single point with electric field gradients (4 atoms, 13,824 k-points): 60 s on 16 vCPUs (Intel Xeon).", "r²SCAN single point with electric field gradients on a coarser k-mesh as a check (4 atoms, 5,776 k-points): 2.3 min on 4 vCPUs (Intel Xeon).", "r²SCAN single point (4 atoms, 2,925 k-points): 24 s on 16 vCPUs (AMD EPYC).", "Together these used 31 vCPU-minutes."]}}